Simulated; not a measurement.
{"formula": "NdRh2Si2", "space_group": "I4/mmm", "property": "surface energy and work function", "of": {"face": "(0 0 1)", "terminations": ["Nd, with Si at 1.28 Å beneath it as cut", "Si, with 2 Rh at 1.26 Å beneath it as cut"]}, "method": {"name": "r²SCAN on a slab", "program": "our DFT code", "known_error": "In our r²SCAN tests, work functions were 0.2 eV too low on average and up to 0.7 (37 faces of 16 crystals), and five elements' mean surface energies within 21% of measurement; compounds' are untested."}, "notes": ["The surface stress is rough: in our test on one face of a metal, it went from 0.8 to 1.9 N/m with the mesh and the thickness.", "The cut breaks 23.9 Nd–Rh (3.26 Å), 23.9 Nd–Si (3.16 Å) and 6.0 Si–Si (2.55 Å) bonds per nm², for the two new faces together.", "The slab's two sides differ, so its energy and stress are their means, and any pair of numbers is in the order of the terminations.", "The slab is bare and stoichiometric. A learned potential (PET-OMat) chose its cut and starting positions, from which r²SCAN relaxed it, with its middle held. A reconstruction may have been missed, and no other thickness was tried.", "The remaining notes are on the crystal's structure and ground state.", "Nd is calculated as trivalent, with its 4f electrons held in the core, so their moment and levels are left out. Its PAW file is pslibrary's, regenerated with an added f projector that was set by agreement with VASP."], "structure": {"cell": {"a": 4.089, "c": 10.144}, "sites": [["Nd", "2a", 0, 0, 0], ["Rh", "4d", 0, 0.5, 0.25], ["Si", "4e", 0, 0, 0.3741]], "relaxed_in": "r²SCAN", "starting_structure": "a measured one from the Crystallography Open Database", "slab": {"atoms": 15, "thickness_A": 15.2, "surface_cell": {"a": 4.09, "b": 4.09, "gamma": 90.0}}}, "values": {"mean_surface_energy_J_per_m2": 1.53, "work_function_eV": [2.6, 4.71], "mean_tensile_surface_stress_averaged_over_directions_N_per_m": 0.5, "outer_atoms_move_out_from_slab_middle_A": [{"Nd": -0.2}, {"Si": -0.18}]}, "ground_state": {"method": "r²SCAN", "program": "our DFT code", "energy_above_hull_meV_per_atom": 0, "magnetic_order_without_4f_moments": "none"}, "notes_on_the_results": {"notes": ["Another cut of this face gives 1.59 J/m²."]}, "run_times": {"this_property": ["The learned potential PET-OMat, first guess at the structure, which DFT may not use (5 atoms): 8 s on 4 vCPUs (Intel Xeon).", "The learned potential PET-OMat, screening and relaxations of candidate slabs, 3 runs (at most 112 atoms): from 41 s (1 face) to 1.9 min (13 faces) on 16 vCPUs (AMD EPYC), summing to 3.5 min.", "Our DFT code, r²SCAN relaxation in a fixed cell, 5 runs (cell with vacuum): from 17 s (15 atoms, 81 k-points, 5 steps) to 78 s (40 atoms, 35 k-points, 6 steps) on 16 vCPUs (AMD EPYC), summing to 3.6 min.", "Our DFT code, r²SCAN single point, 4 runs: from 35 s (5 atoms, 2,548 k-points) to 71 s (5 atoms, 2,450 k-points) on 4 vCPUs (AMD EPYC), summing to 3.5 min.", "Our DFT code, r²SCAN single point, 6 runs: from 33 s (10 atoms, 1,260 k-points) to 83 s (30 atoms, 98 k-points, cell with vacuum) on 16 vCPUs (AMD EPYC), summing to 5.1 min.", "Together these used 3.5 vCPU-hours.", "These runs were for 5 cuts of its faces together."]}}